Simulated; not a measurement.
{"fragment": "CH3CH2CH3", "formula": "C3H8", "face": "Ir(100)", "about": "Part of a network of reactions for the thermal atomic layer deposition of Ir on itself. The slab was cut from the crystal at rev-vdW-DF2's lattice (a = 3.859 Å), and is 7.7 Å thick, with its lowest 60% of atoms held. In rev-vdW-DF2 its surface energy is 22% above that of the lowest face that was tried, (111). In rev-vdW-DF2's tests of this slab with Cl, CO and an adatom, a finer k-mesh than the energies' moved an energy of adsorption by up to 0.009 eV (0.5%), a wider cell (where the site was the same) by 0.02 eV (0.9%), and more held layers by 0.06 eV (3.3%), where the percentages are of those energies' mean size. This face is as it was cut. A real clean Ir(100) takes on a denser, nearly hexagonal top layer, which many adsorbates undo, and which wasn't calculated.", "method": "Plane-wave PAW DFT. rev-vdW-DF2 made the structures and vibrations, from starts that learned potentials proposed, and r²SCAN+rVV10, optB88-vdW and RPBE are single points on those structures. optB88-vdW is close kin to rev-vdW-DF2, so their agreement shows little, and RPBE has no dispersion, so it binds large fragments too weakly. A star marks what is adsorbed. Each fragment is alone in its cell on a clean face, where a film that grows is crowded and rough. Energies are electronic, with no zero-point energy unless they say so. The slab is Ir80, with its lowest 48 atoms held, in a cell of 1.19 nm² by 25 Å, with a dipole correction. Its k-mesh is 2×2 shifted for structures and 3×3 shifted for energies, which are extrapolated from a Gaussian smearing of 0.2 eV. Each energy had a search for lower electronic states. rev-vdW-DF2's also tested for a magnet, and the other methods have spin only where it found one. Free molecules and solids were relaxed in rev-vdW-DF2 too, in cells and meshes of their own, and each method has one cutoff for them and the slab. Atoms count as bonded within 1.22 times the sum of their covalent radii plus 0.1 Å, and hollows of different stacking aren't told apart. Wavenumbers are with the slab held still, so by the reduced mass the stretch of a bond to one of its atoms is too low, by up to about half where that atom is much the lighter.", "search": "The learned potential PET-MAD relaxed 112 starts, which were made by docking it at random sites. It then tried 64 changes to the lowest. Another learned potential relaxed 144 more starts. DFT relaxed 5 of the proposed structures.", "known_errors": ["Against 9 binding energies of H, O and small molecules on Ru, Rh and Ir, derived from measurements, the mean absolute error was 0.33 eV (29% of the mean size) in rev-vdW-DF2, 0.49 (43%) in r²SCAN+rVV10, 0.33 (29%) in optB88-vdW and 0.29 (25%) in RPBE. In rev-vdW-DF2, all of them were too strong. RPBE's error is mostly that of NH₃ and two alkanes, which it binds too weakly or not at all. In rev-vdW-DF2, 7 differences between them of over 0.2 eV (0.61 on average) were 25% off, and 100% had the right sign. So rev-vdW-DF2 missed our pass mark (0.2 eV and 25%, with differences under 50% off and 85% right in sign). Trends between faces are barely tested. No measured case had a halogen, a precursor or a large ligand, or was on Mo or a compound.", "A random 75 early fragments were searched again, about three times as hard and from another seed. In rev-vdW-DF2 that found a state over 0.1 eV lower (3% of a mean formation energy) in 6 of them, by at most 0.8 eV. The larger ones among them had had about 50 to 65 starts on PET-MAD, where later ones have 112."], "adsorption_energy_eV": {"reaction": "CH3CH2CH3(g) → CH3CH2CH3*", "rev-vdW-DF2": -0.45, "r²SCAN+rVV10": -0.58, "optB88-vdW": -0.51, "RPBE": 0.21, "range": "0.79 eV, 181% of their mean size (0.13 eV without RPBE)", "signs": "differ, but only by RPBE's"}, "formation_energy_eV": {"reaction": "3 CH4(g) → CH3CH2CH3* + 2 H2(g)", "rev-vdW-DF2": 0.88, "r²SCAN+rVV10": 0.93, "optB88-vdW": 0.82, "RPBE": 1.81, "range": "0.99 eV, 89% of their mean size (0.11 eV without RPBE)", "signs": "agree"}, "desorption": {"about": "Whole, by detailed balance with an ideal gas, assuming that every collision sticks with no barrier, on 15 sites a nm². It may react sooner. The adsorbate's atoms vibrate harmonically on a rigid slab, with imaginary modes and those under 50 cm⁻¹ raised to that, which understates the entropy of what is loosely bound.", "°C": [200, 300, 400], "rev-vdW-DF2_zero_point_change_on_adsorbing_eV": -0.04, "free_energy_of_adsorption_at_10_Pa_eV": {"rev-vdW-DF2": [0.61, 0.83, 1.05], "r²SCAN+rVV10": [0.49, 0.71, 0.92], "optB88-vdW": [0.55, 0.77, 0.99]}, "log10_rate_constant_per_s": {"rev-vdW-DF2": [10.6, 11.4, 11.9], "r²SCAN+rVV10": [9.3, 10.2, 10.9], "optB88-vdW": [9.9, 10.8, 11.4], "range": [1.3, 1.2, 1.0]}, "unbound_at_this_structure_or_too_weakly_bound_for_a_rate_in": ["RPBE"]}, "in_rev-vdW-DF2": {"bonded": "no bond to the slab", "bonds_to_the_slab_Å": "none, and the nearest contact is 2.03 Å", "own_bonds_Å": {"C1–C5": 1.52, "C5–H6": 1.15, "C5–C8": 1.52}, "bader_charge_e": 0.06, "bader_charges_e": {"C1": 0.02, "C5": 0.05, "C8": 0.02}, "work_function_eV": {"clean": 5.81, "with_it": 5.33}, "largest_move_of_a_slab_atom_Å": 0.03, "wavenumbers_cm-1": "22 26 58 92 103 154 219 287 366 677 852 864 904 1034 1116 1148 1161 1302 1304 1348 1363 1420 1425 1438 1441 2340 2907 2916 2952 2971 2981 3001 3003", "structure_Å": "C1 0.00 0.00 3.49; H2 -0.21 -0.10 4.57; H3 -0.74 -0.62 2.95; H4 -0.17 1.05 3.21; C5 1.42 -0.45 3.18; H6 1.60 -0.31 2.05; H7 2.16 0.22 3.63; C8 1.70 -1.91 3.52; H9 2.73 -2.19 3.25; H10 1.00 -2.58 2.98; H11 1.57 -2.08 4.60"}, "run_times": ["a search for a fragment's poses with the learned potential PET-MAD (91 atoms): 458 s on 16 vCPUs (AMD EPYC).", "relaxations with a learned potential, and not DFT (91 atoms): 23 s on one shared H100.", "rev-vdW-DF2 relaxation of a slab, 6 runs (80 to 91 atoms): 58 to 897 s each on 16 vCPUs (AMD EPYC, Intel Xeon).", "rev-vdW-DF2 single point on a slab, with a search for lower electronic states, 3 runs (80 to 91 atoms): 29 to 641 s each on 16 vCPUs (AMD EPYC).", "r²SCAN+rVV10 single point on a slab, with a search for lower electronic states, 2 runs (80 to 91 atoms): 193 to 271 s each on 16 vCPUs (AMD EPYC).", "optB88-vdW single point on a slab, with a search for lower electronic states, 2 runs (80 to 91 atoms): 49 to 139 s each on 16 vCPUs (AMD EPYC, Intel Xeon).", "RPBE single point on a slab, with a search for lower electronic states, 2 runs (80 to 91 atoms): 56 to 71 s each on 16 vCPUs (AMD EPYC, Intel Xeon).", "rev-vdW-DF2 force constants of an adsorbate by finite differences in the DFT code, 2 runs (91 atoms): 917 to 2,035 s each on 16 vCPUs (AMD EPYC, Intel Xeon)."]}